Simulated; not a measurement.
{"formula": "KGaP4O12", "space_group": "C2/m", "property": "orbital make-up of the electronic states", "method": {"name": "r²SCAN, with Löwdin's projections of the states", "program": "our DFT code", "known_error": "In our tests on 61 crystals, our DFT code and VASP agreed within 0.05 eV on a centre and 1 point on a share nine times in ten, but another choice of orbitals often changes a share by 10 to 60% of itself, and typically moves a centre by 0.1 eV, or by 0.3 for an early metal's d and 0.7 for a metal's p."}, "notes": ["Our DFT code projects the states on free atoms' orbitals, made orthogonal by Löwdin's method, and our own script averages over energy, so counts and shares are approximate.", "A shell's centre is the mean energy of the middle 80% of its filled states, over all its element's atoms, and its marks are the means around their 10% and 90% points. Its count includes its share of the bonds, so a formally empty shell has one too.", "Energies are from the valence-band top, and states are counted down to −12 eV, or −17 for K 3p and Ga 4s. A shell may have gaps between its marks, so its centre is a mean and needn't be a level. Weight in a distant band can pull a mark far out, and the centre too.", "The shares of the highest filled and the lowest empty state are means over any states that are degenerate with them. Those within 0.3 eV can differ, since a flatter band nearby can outweigh that state.", "The remaining notes are on the crystal's structure and ground state.", "The gap in r²SCAN is typically 20 to 30% too narrow, by our tests."], "caution": "Some of these results are doubtful; see the notes after them.", "values": {"filled_shells": {"K 3p": {"electrons_per_atom": 6.0, "centre_eV": -10.4, "lower_mark_eV": -10.5, "upper_mark_eV": -10.3}, "Ga 4s": {"electrons_per_atom": 0.5, "centre_eV": -7.86, "lower_mark_eV": -9.3, "upper_mark_eV": -4.3}, "Ga 4p": {"electrons_per_atom": 0.8, "centre_eV": -5.66, "lower_mark_eV": -7.5, "upper_mark_eV": -2.8}, "P 3p": {"electrons_per_atom": 1.1, "centre_eV": -5.98, "lower_mark_eV": -10.4, "upper_mark_eV": -2.1}, "O 2p": {"electrons_per_atom": 5.0, "centre_eV": -3.2, "lower_mark_eV": -7.7, "upper_mark_eV": -0.7}}, "shares_within_0.3_eV_of_the_valence_band_top_percent": {"O 2p": 97, "P 3p": 1, "the rest": 2}, "shares_within_0.3_eV_of_the_conduction_band_bottom_percent": {"Ga 4s": 24, "O 2p": 8, "P 3p": 3, "Ga 4p": 1, "the rest": 64}, "shares_of_the_highest_filled_state_percent": {"O 2p": 97, "P 3p": 1, "the rest": 2}, "shares_of_the_lowest_empty_state_percent": {"Ga 4s": 22, "O 2p": 7, "P 3p": 3, "the rest": 68}}, "structure": {"cell": {"a": 16.828, "b": 12.285, "c": 5.134, "beta": 101.08}, "sites": [["K", "4i", 0.0912, 0, 0.7429], ["Ga", "4e", 0.25, 0.25, 0], ["P", "8j", 0.0773, 0.2223, 0.1641], ["P", "8j", 0.1897, 0.3799, 0.4689], ["O", "4g", 0, 0.2851, 0], ["O", "4i", 0.3414, 0, 0.6086], ["O", "8j", 0.0539, 0.1229, 0.2881], ["O", "8j", 0.1081, 0.3149, 0.3821], ["O", "8j", 0.1381, 0.2124, 0.9841], ["O", "8j", 0.2164, 0.3743, 0.7628], ["O", "8j", 0.249, 0.152, 0.694]], "relaxed_in": "r²SCAN", "starting_structure": "a measured one from the Crystallography Open Database"}, "ground_state": {"method": "r²SCAN", "program": "our DFT code", "energy_above_hull_meV_per_atom": 0, "magnetic_order": "none"}, "notes_on_the_results": {"notes": ["What a shell has below the lowest energy that is counted, as in the 2s bands of N, O and F, is left out, so its count can be short. That limit may run through a band here, so the marks and centres of P 3p may depend on it.", "The highest energy at which K 3p holds most of the states is −10.30 eV, and the next band begins 0.10 eV above that.", "The rest of the states lies in shells that aren't named, such as most elements' outer s, or in no orbital, as between the atoms. At the conduction-band bottom it is so large that the named shells are a poor description. Most metals' empty p shells aren't projected on, so their neighbours' counts and shares take in part of that weight."]}, "run_times": {"this_property": ["Our DFT code, r²SCAN single point with density of states (36 atoms, 45 k-points, 396-point k-mesh for the density of states): 50 s on 16 vCPUs (AMD EPYC)."]}}